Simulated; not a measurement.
{"formula": "Sr6Y2Ga4O15", "space_group": "C2", "property": "spin–orbit splittings at the band edges", "method": {"name": "r²SCAN with spin–orbit coupling", "program": "dft", "known_error": "In our tests on 11 semiconductors with no atom heavier than tellurium, r²SCAN's split-off energies were typically 5% under the measured ones (in Carrier and Wei, arXiv:cond-mat/0403409), while its gaps are usually too narrow, and its spin splittings have had only one test against measurement (Sakano et al., arXiv:1205.3005)."}, "notes": ["The bands, and so the gap, were made self-consistent with spin–orbit coupling, with no atom moved.", "The remaining notes are on the crystal's structure and ground state.", "The gap in r²SCAN is typically 20 to 30% too narrow, by our tests."], "structure": {"cell": {"a": 17.705, "b": 5.808, "c": 7.825, "beta": 90.61}, "sites": [["Sr", "2a", 0, 0, 0], ["Sr", "2b", 0, 0.9406, 0.5], ["Sr", "4c", 0.1581, 0.5839, 0.97], ["Sr", "4c", 0.1764, 0.562, 0.503], ["Y", "4c", 0.1569, 0.0553, 0.2458], ["Ga", "4c", 0.0124, 0.51, 0.2348], ["Ga", "4c", 0.1898, 0.0695, 0.7585], ["O", "2a", 0, 0.5402, 0], ["O", "4c", 0.0404, 0.2116, 0.2696], ["O", "4c", 0.0738, 0.6372, 0.6862], ["O", "4c", 0.0919, 0.718, 0.2659], ["O", "4c", 0.1356, 0.0378, 0.9558], ["O", "4c", 0.1631, 0.0563, 0.5302], ["O", "4c", 0.2331, 0.3515, 0.2222], ["O", "4c", 0.2378, 0.3517, 0.7705]], "relaxed_in": "r²SCAN", "starting_structure": "a guess, made by putting other elements into another crystal's structure, and relaxing or resizing it with learned potentials"}, "values": {"r²SCAN_gap_without_the_coupling_eV": 4.24, "r²SCAN_gap_with_the_coupling_eV": 4.24, "valence_top_at": "Γ", "conduction_bottom_at": "Γ", "valence_spin_splitting_meV": 0, "valence_spin_splitting_coefficient_α_eV_Å": "under 0.05", "conduction_spin_splitting_meV": 0, "conduction_spin_splitting_coefficient_α_eV_Å": "under 0.05"}, "ground_state": {"method": "r²SCAN", "program": "dft", "energy_above_hull_meV_per_atom": 0, "magnetic_order": "none"}, "notes_on_the_results": {"notes": ["Without the coupling, neither edge is a threefold level that lies clear of the other bands, so no split-off energy is given.", "Spins at the valence edge: the band's two branches lie within 1 meV of each other. Near Γ they have no splitting that is linear in k, or one with a coefficient under 0.05 eV Å. The fit gives about 0.027, which is too small to be resolved here.", "Spins at the conduction edge: the band's two branches lie within 1 meV of each other. Near Γ they have no splitting that is linear in k, or one with a coefficient under 0.05 eV Å."]}, "run_times": {"this_property": ["r²SCAN+SOC single point with band energies (27 atoms, 24 k-points, with a search for the band edges over many further k-points): 2.5 min on 16 vCPUs (AMD EPYC)."]}}